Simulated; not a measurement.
{"formula": "Sc6WO12", "space_group": "R-3", "property": "point defect", "of": {"defect": "Yb on Sc's site"}, "method": {"name": "r²SCAN supercell at one k-point, searched from several starting structures in PBEsol, corrected for its size, and set against HSE06's band edges", "program": "VASP 6.6.1, with our DFT code for the band edges and the permittivity, and pydefect 0.10.1 for the correction", "known_error": "Levels of a 4f shell weren't checked against measurement, but in r²SCAN Eu's lay 1.1 and 2.9 eV nearer the valence band, in two crystals, than an empirical model of spectra puts them; formation energies were 0.5 eV off for Schottky and Frenkel pairs, nearly all in halides, and a like calculation of neutral oxygen vacancies was 0.8 eV off."}, "notes": ["Charges from +3 to −1 were calculated, in a supercell of 114 atoms whose images lie 11.1 Å apart. There, at one mean-value k-point, away from Γ, VASP relaxed 13 defect structures with PBEsol, and then, with r²SCAN, the best at each charge that the defect held. A relaxation stops, often at its first step in the second functional, once it is predicted to gain under 4 meV more in the first or 8 meV in the second, and that gain is counted. One that runs out of steps may have up to 50 meV left. The size correction (after Kumagai and Oba) uses a static permittivity of 23 to 34 by axis.", "The band edges are HSE06's, by our DFT code, 4.7 eV apart. Aligned by the mean electrostatic potential, HSE06's valence-band top lies 0.67 eV below r²SCAN's, and its conduction-band bottom 0.47 eV above r²SCAN's, whose gap is 3.52 eV with the supercell's settings. These values leave out spin–orbit coupling, which narrows the ground state's gap by 0.07 eV. Unless it is said below, a deep level stays put while those edges move, so its depth changes by that edge's shift.", "Each charge's spin was chosen in PBEsol, at a k-point that splits degenerate levels, so a higher one may be the true one. Only the nearest neighbours are listed, so longer bonds may be left out.", "The remaining notes are on the crystal's structure and ground state.", "In a wide-gap oxide of Ti, V, Nb, Ta, Mo or W, the gap in r²SCAN is typically 0 to 15% below the measured edge of absorption, by our tests."], "caution": "Some of these results are doubtful; see the notes after them.", "structure": {"cell": {"a": 9.242, "c": 8.728}, "sites": [["Sc", "18f", 0.0331, 0.2498, 0.639], ["W", "3a", 0, 0, 0], ["O", "18f", 0.0243, 0.1848, 0.8796], ["O", "18f", 0.0242, 0.2169, 0.3945]], "relaxed_in": "r²SCAN", "starting_structure": "a calculated one from the Materials Cloud three-dimensional crystals database, as copied in the data set Massive Atomic Diversity"}, "values": {"stable_charges": null, "transition_levels": null, "formation_energy_with_fermi_level_at_valence_band_top_eV": null, "formation_energy_with_fermi_level_in_mid_gap_eV": null}, "ground_state": {"method": "r²SCAN", "program": "our DFT code", "energy_above_hull_meV_per_atom": 0, "magnetic_order": "none"}, "notes_on_the_results": {"notes": ["The defect's levels aren't settled, since at a charge of +3, +2, +1 and −1 a run didn't finish or didn't settle.", "The study goes on without counting those runs of the defect, so none of the numbers below is settled. That leaves no calculated state at a charge of +2 and −1, though one there may be stable. It may lie far lower, so any formation energy below may be far too high, and any charge beyond those that were calculated is a guess. As the Fermi level rises through the gap, the defect's charge goes from +1 to 0. (+1/0) lies 0.89 eV above the valence-band top and 3.77 eV below the conduction-band bottom.", "At a charge of 0, with one unpaired electron and 92% of the atoms' spin on one Yb, it has 7 O at 2.12 to 2.50 Å, where Sc had 6 O at 2.04 to 2.21 Å. At a charge of +1, with two unpaired electrons and 53% of the atoms' spin on one Yb, it has 7 O at 2.07 to 2.50 Å, where Sc had 6 O at 2.04 to 2.21 Å.", "Formation energy, not settled: 0.22 eV with the Fermi level in mid-gap (−0.67 eV at the valence-band top and 0.22 eV at the conduction-band bottom), under the conditions of growth that favour the defect most, with chemical potentials, counted from the elements at 0 K, of −4.50 eV for Yb and −5.21 eV for Sc, in equilibrium with solid Sc₂O₃ from the Materials Project and solid Yb₂WO₆ from the Materials Project. Where the energy is below zero, the defect would form until it had moved the Fermi level.", "At a charge of +3, +1 and −1 at least one starting structure didn't settle, or rearranged the whole cell, and is left out. Where Yb has a partly filled d or f shell, its levels are less sure, since r²SCAN misplaces such a shell. Spin–orbit coupling is left out, though it is strong in the f shell of Yb."]}, "run_times": {"this_property": ["Our DFT code, HSE06 single point with band energies (19 atoms, 3×3×3 k-mesh, bands at 6 k-points): 71 s on 16 vCPUs (AMD EPYC).", "Our DFT code, r²SCAN single point with band energies (19 atoms, 100 k-points, bands at 4 k-points): 12 s on 4 vCPUs (AMD EPYC).", "Our DFT code, r²SCAN DFPT Γ-point phonons, permittivity and Born charges with their ground state (19 atoms, 54 k-points, further k-points of its own for the field's response): 31 s on 16 vCPUs (AMD EPYC).", "pydefect, finite-size charge corrections, 9 runs: 2 to 4 s each on 4 vCPUs, summing to 24 s.", "Its runs, timed or not, include those on the perfect crystal, and any on an element, but not those behind its hull of competing phases."]}}